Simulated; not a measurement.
{"formula": "Ba4RhPd", "space_group": "C2/c", "property": "orbital make-up of the electronic states", "method": {"name": "r²SCAN+rVV10, with Löwdin's projections of the states", "program": "our DFT code", "known_error": "In our tests on 61 crystals, our DFT code and VASP agreed within 0.05 eV on a centre and 1 point on a share nine times in ten, but another choice of orbitals often changes a share by 10 to 60% of itself, and typically moves a centre by 0.1 eV, or by 0.3 for an early metal's d and 0.7 for a metal's p."}, "notes": ["Our DFT code projects the states on free atoms' orbitals, made orthogonal by Löwdin's method, and our own script averages over energy, so counts and shares are approximate."], "caution": "Some of these results are doubtful; see the notes after them.", "structure": {"cell": {"a": 9.099, "b": 17.657, "c": 7.714, "beta": 125.98}, "sites": [["Ba", "8f", 0.2385, 0.1856, 0.2487], ["Ba", "8f", 0.2437, 0.0519, 0.7409], ["Rh", "4e", 0, 0.0847, 0.25], ["Pd", "4e", 0, 0.5743, 0.25]], "relaxed_in": "r²SCAN+rVV10", "starting_structure": "a calculated one from the Alexandria database"}, "values": {"filled_shells": null, "shares_at_the_fermi_level_percent": null}, "ground_state": {"method": "r²SCAN+rVV10", "program": "our DFT code", "energy_above_hull_meV_per_atom": 35, "magnetic_order": "ferromagnetic", "kind_of_order_is_decided_in_this_method": false}, "notes_on_the_results": {"notes": ["A run for this analysis departs from the ground state's: a moment differs by 0.68 μB. So one of the two isn't converged, or they are in different states. For that reason its figures, which follow, don't count as the crystal's values. Filled states per atom, of the shells that this analysis covers, with their centre, and in brackets their mean energies around the 10% and the 90% mark: Ba 5p, 6.0 electrons at −13.93 eV (−14.29 to −13.55); Rh 4d, 9.1 electrons at −1.77 eV (−1.99 to −1.50); Pd 4d, 9.7 electrons at −2.73 eV (−2.88 to −2.56). Energies are from the Fermi level, and states are counted down to −12 eV, or −17 for Ba 5p. A shell may have gaps between its marks, and a little weight in a distant band can pull either one far out.", "A run for this analysis departs from the ground state's: a moment differs by 0.68 μB. So one of the two isn't converged, or they are in different states. For that reason its figures, which follow, don't count as the crystal's values. States at the Fermi level, per eV and per atom of each element: Ba 5d 0.622, Rh 4d 0.152 and Pd 4d 0.038. So the states there are 68% Ba 5d, 4% Rh 4d, 1% Pd 4d and 27% in other orbitals. The d shell of Ba is wide enough to take in part of its neighbours' states, so its share can be too high. All the states, of both spins, per eV and atom: 0.610 at the Fermi level. Below it they average 0.717 over 0.3 eV and 0.631 over 1.5 eV, and above it 0.555 and 0.890. Within 1.5 eV of the Fermi level, and averaged over about 0.1 eV, that density is highest (1.60) at the upper end of that range. It is lowest (0.30) at −0.85 eV.", "The remaining notes are on the crystal's structure and ground state.", "Another structure of this formula, one from Alexandria in space group P2_1/c, lies 5 meV per atom below the crystal.", "The magnetic order is undecided, since a rougher run with opposed spins, which are slight within the atomic spheres, ended near or below parallel spins and wasn't followed up. DFT often gives a metal weak moments that the real one lacks, so this one's may not be real."]}, "run_times": {"this_property": ["Our DFT code, r²SCAN+rVV10 single point with density of states, 8 runs (12 atoms, 10×10×10 k-mesh for the density of states, spin-polarised): from 6.5 min (6×6×6 k-mesh) to 17 min (8×8×8 k-mesh) on 16 vCPUs (Intel Xeon), summing to 80 min.", "Of these, the runs added for the analysis of the shells (methods run: r²SCAN+rVV10) used 10 vCPU-hours.", "Of these, the runs added for the analysis of the Fermi level (methods run: r²SCAN+rVV10) used 11 vCPU-hours.", "A calculation may also rest on runs that weren't added for it."]}}